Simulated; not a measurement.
{"formula": "AuGa5", "space_group": "C2/m", "property": "electric field gradients and quadrupole couplings", "method": {"name": "r²SCAN", "program": "dft", "known_error": "These runs use's own PAW data, which differ from the ground state's."}, "notes": ["The gradients are for atoms at rest. Vzz is the tensor's principal value of largest size. A coupling is the size of eQVzz/h, for the isotope's tabulated quadrupole moment Q (Stone, IAEA, INDC(NDS)-0833, 2021). A site's number counts its element's sites in the structure's order.", "Spin–orbit coupling is left out, which can move the gradients at and beside Au. In our tests it moved some heavy elements' by next to nothing, and Bi's in Bi₂Se₃ by over half."], "caution": "Some of these results are doubtful; see the notes after them.", "structure": {"cell": {"a": 9.088, "b": 9.112, "c": 6.812, "beta": 129.34}, "sites": [["Au", "4g", 0, 0.2485, 0], ["Ga", "4f", 0.25, 0.25, 0.5], ["Ga", "4i", 0.2295, 0, 0.2463], ["Ga", "4i", 0.4972, 0, 0.7752], ["Ga", "8j", 0.1333, 0.1418, 0.7657]], "relaxed_in": "r²SCAN", "starting_structure": "a calculated one from the Alexandria database"}, "values": {"sites": {"Au": {"Vzz_1e21_V_per_m2": 5.96, "asymmetry": 0.35, "Vzz_axis": "at 16° to its shortest bond (to Ga)", "isotope": "197Au", "quadrupole_coupling_size_MHz": 78.8, "highest_NQR_line_MHz": 40.2}, "Ga1": {"Vzz_1e21_V_per_m2": -4.27, "asymmetry": 0.07, "isotope": "69Ga", "quadrupole_coupling_size_MHz": 17.7, "highest_NQR_line_MHz": 8.84}, "Ga2": {"Vzz_1e21_V_per_m2": -2.69, "asymmetry": 0.18, "isotope": "69Ga", "quadrupole_coupling_size_MHz": 11.1, "highest_NQR_line_MHz": 5.58}, "Ga3": {"Vzz_1e21_V_per_m2": -2.19, "asymmetry": 0.22, "isotope": "69Ga", "quadrupole_coupling_size_MHz": 9.06, "highest_NQR_line_MHz": 4.57}, "Ga4": {"Vzz_1e21_V_per_m2": 2.55, "asymmetry": 0.66, "isotope": "69Ga", "quadrupole_coupling_size_MHz": 10.5, "highest_NQR_line_MHz": 5.64}}}, "ground_state": {"method": "r²SCAN", "program": "dft", "energy_above_hull_meV_per_atom": 113, "magnetic_order": "none"}, "notes_on_the_results": {"notes": ["At Au, a coarser mesh of k-points changes the gradient by 6%.", "By Löwdin's projections in the DFT code, Au's d orbitals hold 9.49 electrons, and dxy + dx²−y² − (dxz + dyz)/2 − dz² is 0.00, with z along the axis of Vzz. These counts move charge from anions to cations, so they compare only between sites with like neighbours, and to about 0.03 electron. A positive imbalance makes Vzz more positive, but uneven p orbitals, which aren't counted, often outweigh it.", "The gradient at Au is less sure than the known error says. Those of linear gold(I) were 11 to 38% too small, and those of square-planar gold(III) up to 1.9 mm/s off, most of all where the measured one is near zero.", "At Ga1, Ga2, Ga3 and Ga4, a coarser mesh of k-points may change the gradient by up to a quarter, or by 0.04 × 10²¹ V/m² where it is small."]}, "run_times": {"this_property": ["r²SCAN single point with electric field gradients (12 atoms, 891 k-points): 36 s on 16 vCPUs (Intel Xeon).", "r²SCAN single point with electric field gradients on a coarser k-mesh as a check (12 atoms, 392 k-points): 55 s on 4 vCPUs (Intel Xeon).", "r²SCAN single point (12 atoms, 392 k-points): 38 s on 16 vCPUs (Intel Xeon).", "Together these used 23 vCPU-minutes."]}}